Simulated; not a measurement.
{"formula": "CdZnS2", "space_group": "P3m1", "property": "effective masses", "method": {"name": "r²SCAN without spin–orbit coupling or phonons, as the bare bands' conductivity masses, averaged over each edge's carriers at 300 K", "program": "The DFT code and BoltzTraP2 26.3.1", "known_error": "In our tests against HSE06 with spin–orbit coupling, r²SCAN's mean masses were 8% off for the electrons of 12 semiconductors and 13% off for the holes of nine, which were mostly too light."}, "notes": ["A carrier's mass is the harmonic mean over directions.", "The distance to the next band is the least at one k-point, among the states within 0.1 eV of the edge.", "Spin–orbit coupling splits a degenerate valence top, and can make the holes' density-of-states mass lighter.", "The remaining notes are on the crystal's structure and ground state.", "The gap in r²SCAN is typically 20 to 30% too narrow, by our tests."], "structure": {"cell": {"a": 3.965, "c": 6.576}, "sites": [["Cd", "1a", 0, 0, 0], ["Zn", "1b", "1/3", "2/3", 0.4932], ["S", "1a", 0, 0, 0.3852], ["S", "1b", "1/3", "2/3", 0.8468]], "relaxed_in": "r²SCAN", "starting_structure": "a calculated one from the Materials Project"}, "values": {"electron_mass_mₑ": 0.19, "electron_masses_by_direction_mₑ": {"in the ab plane": 0.19, "along c": 0.17}, "electron_density_of_states_mass_mₑ": 0.18, "effective_density_of_conduction_states_at_300_K_per_cm3": 1.9e+18, "conduction_bottom_at": "Γ", "distance_to_the_next_conduction_band_eV": 1.48, "hole_mass_mₑ": 1.2, "hole_masses_by_direction_mₑ": {"in the ab plane": 0.97, "along c": 1.9}, "hole_density_of_states_mass_mₑ": 1.9, "effective_density_of_valence_states_at_300_K_per_cm3": 6.5e+19, "valence_top_at": "Γ", "distance_to_the_next_valence_band_eV": 0.0}, "ground_state": {"method": "r²SCAN", "program": "dft", "energy_above_hull_meV_per_atom": 36, "magnetic_order": "none"}, "notes_on_the_results": {"notes": ["Two bands meet at the valence top, to within 5 meV.", "The remaining notes are on the crystal's structure and ground state.", "Another structure of this formula, one built by analogy in space group I-42d, lies 28 meV per atom below the crystal."]}, "run_times": {"this_property": ["r²SCAN single point with band energies, 6 runs (4 atoms, 144 k-points): from 6 s (bands at 75 k-points) to 14 s (bands at 320 k-points) on 4 vCPUs (AMD EPYC), summing to 57 s.", "BoltzTraP2, band interpolation and Boltzmann transport (4 atoms, 4 bands, 252 irreducible k-points): 42 s on 4 vCPUs (AMD EPYC).", "Together these used 6.6 vCPU-minutes."]}}